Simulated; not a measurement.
{"formula": "K3Bi2(AsO4)3", "space_group": "C2/c", "property": "refractive index and optical absorption", "method": {"name": "r²SCAN with spin–orbit coupling, by independent particles, with the shift that would give HSE06's gap without the coupling, and without excitons, local fields or phonons", "program": "dft", "known_error": "In our tests it missed 15 measured gaps of compounds of Tl, Pb or Bi by 0.4 eV on average, mostly too low, and eight refractive indices were 4% too high."}, "notes": ["Each transition is smeared by 0.1 eV, which limits how well an onset is placed.", "The remaining notes are on the crystal's structure and ground state.", "With spin–orbit coupling a gap in r²SCAN is usually too narrow, so it needn't be nearer the real one than the gap without."], "caution": "The crystal's structure or ground state is in some doubt; see the notes after the results.", "values": {"refractive_index_at_long_wavelengths": 1.88, "electronic_permittivity": 3.53, "refractive_index_at_589_nm": 1.93, "refractive_index_at_589_nm_by_polarisation": {"at 36° from c": 1.91, "along b": 1.93, "at 11° from a": 1.93}, "birefringence_at_long_wavelengths": 0.02, "birefringence_at_589_nm": 0.019, "abbe_number": 26, "onset_of_direct_absorption_at_1_per_μm_eV": 4.34, "onset_above_band_gap_eV": 0.06, "onset_of_direct_absorption_at_10_per_μm_eV": 4.6, "direct_absorption_at_589_nm_per_μm": 0, "efficiency_of_an_ideal_solar_cell_0.5_μm_thick_by_direct_absorption_percent": 0.0}, "structure": {"cell": {"a": 14.01, "b": 13.782, "c": 7.026, "beta": 114.52}, "sites": [["K", "4a", 0, 0, 0], ["K", "4e", 0, 0.223, 0.25], ["K", "4e", 0, 0.4823, 0.25], ["Bi", "8f", 0.2361, 0.3553, 0.1654], ["As", "4e", 0, 0.7438, 0.25], ["As", "8f", 0.2429, 0.3921, 0.6398], ["O", "8f", 0.0678, 0.3339, 0.9517], ["O", "8f", 0.0739, 0.1852, 0.6705], ["O", "8f", 0.1464, 0.0655, 0.365], ["O", "8f", 0.168, 0.4814, 0.6692], ["O", "8f", 0.1721, 0.3343, 0.4084], ["O", "8f", 0.2301, 0.1876, 0.1565]], "relaxed_in": "r²SCAN", "starting_structure": "a measured one from the Crystallography Open Database"}, "ground_state": {"method": "r²SCAN", "program": "dft", "energy_above_hull_meV_per_atom": 0, "magnetic_order": "none"}, "notes_on_the_results": {"notes": ["Every transition is moved up by 0.84 eV, which without the coupling would make the least direct gap 4.95 eV, as in HSE06. The coupling narrows r²SCAN's least direct gap by 0.67 eV, to 3.45 eV, which the shift makes 4.29 eV. It narrows r²SCAN's band gap by 0.67 eV, and the same change turns the 4.95 eV in HSE06 into 4.28 eV.", "Some polarisation reaches 1 per μm at 4.29 eV, and at 4.41 eV all of them do, a spread of 0.13 eV. The first polarisation lies along b and the last at 55° from a, 90° apart.", "Up to 11 eV, the mean ε₂, smoothed by 0.1 eV, has peaks of 2.5 at 4.9 eV, 3.5 at 6.3 eV and 3.2 at 7.3 eV.", "Without the coupling, by the same functional and shift, absorption would reach 1 per μm at 4.96 eV, which is 0.01 eV above its band gap of 4.95 eV; the spread between polarisations would be 0.16 eV; the index at 589 nm would be 1.89; the Abbe number would be 31.7; a film's efficiency would be 0.0%.", "The remaining notes are on the crystal's structure and ground state.", "The ground state's band edges weren't searched for again with spin–orbit coupling, so its gap with that may be too wide.", "Without spin–orbit coupling, a wide gap in r²SCAN of an oxide of Bi is typically within about 10% of the measured edge of absorption."]}, "run_times": {"this_property": ["r²SCAN single point (40 atoms, 18 k-points): 18 s on 4 vCPUs (Intel Xeon).", "HSE06 single point with band energies (40 atoms, 12 k-points, bands at 7 k-points): 45 s on 16 vCPUs (AMD EPYC).", "r²SCAN+SOC single point with band energies (40 atoms, 18 k-points, with a search for the band edges over many further k-points): 45 s on 16 vCPUs (AMD EPYC).", "r²SCAN+SOC single point with independent-particle optics (40 atoms, 36 k-points, 288-point k-mesh for the optics, 604 bands): 15 min on 16 vCPUs (AMD EPYC).", "r²SCAN single point with independent-particle optics, 2 runs (40 atoms, 302 bands): 56 s (32 k-points, 16-point k-mesh for the optics, k·p interpolation between the k-points) and 2.0 min (36 k-points, 288-point k-mesh for the optics) on 16 vCPUs (Intel Xeon).", "Together these used 5.3 vCPU-hours."]}}